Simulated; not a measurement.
{"formula": "Zr5Sn3B", "space_group": "P6_3/mcm", "property": "thermal expansion", "method": {"name": "the quasi-harmonic approximation to first order (Grüneisen's relation), by finite displacements in r²SCAN", "program": "The DFT code for the forces and stresses, with our own scripts for the phonons and their sums", "known_error": "In our test of r²SCAN on 24 metals, mostly elements, the mean coefficient near 300 K was typically 10% from the measured one, and nine in ten were within 27%, while along an axis r²SCAN and PBEsol differed by up to 7 × 10⁻⁶/K in seven metals, and by 17 in a layered one."}, "notes": ["The phonons are frozen waves at 2 special wavevectors, in supercells of up to 36 atoms, with the crystal pulled and pushed by up to 0.8%.", "The modes and the stiffness are kept as at 0 K, so above 300 K a real crystal's coefficient usually rises further than these do.", "The full quasi-harmonic approximation, which lets the crystal soften as it swells and here, as a simplification, takes each frequency as a straight line in the strain, is no surer than the first order.", "In our test, a finer set of wavevectors typically moved the Grüneisen parameter of a group of modes by under 0.1, but by up to 0.4, and its mean frequency by up to 6%.", "The listed modes are at the volume of 0 K, and their Grüneisen parameters are for pressure from all sides. A single mode's is less sure than a group's, above all at a low frequency.", "In a metal the axes are much less sure than their mean.", "Left out are defects, melting and other changes of phase, and any anharmonicity beyond the modes' shift with strain.", "A mean coefficient is over the directions, and at one temperature unless a range is named. The bulk moduli are Reuss's bound. Those at 0 and 300 K are the static lattice's at those temperatures' volumes, so they have only the softening that comes from swelling. The modes are grouped by frequency, and their Grüneisen parameters are weighted by heat capacity. Those, the thermal pressures and any compliances are at the volume of 0 K with zero-point motion, and the mean coefficient is the thermal pressure over three times the modulus there.", "The values leave out spin–orbit coupling."], "structure": {"cell": {"a": 8.552, "c": 5.829}, "sites": [["Zr", "4d", "1/3", "2/3", 0], ["Zr", "6g", 0.2295, 0, 0.25], ["Sn", "6g", 0.6013, 0, 0.25], ["B", "2b", 0, 0, 0]], "relaxed_in": "r²SCAN", "starting_structure": "a calculated one from the Materials Project"}, "values": {"mean_linear_expansion_at_300_K_1e-6_per_K": 8.0, "expansion_by_axis_at_300_K_1e-6_per_K": {"a": 7.4, "b": 7.4, "c": 9.1}, "thermal_pressure_by_axis_at_300_K_MPa_per_K": {"a": 2.7, "b": 2.7, "c": 2.8}, "compliances_at_0_K_per_TPa": {"S11 + S12": 3.76, "S13": -1.06, "S33": 5.43}, "mean_linear_expansion_by_temperature_1e-6_per_K": {"100 K": 5.5, "200 K": 7.5, "300 K": 8.0, "400 K": 8.2, "500 K": 8.3, "700 K": 8.4, "1000 K": 8.5, "1300 K": 8.5}, "mean_linear_expansion_from_300_to_1000_K_1e-6_per_K": 8.3, "fully_quasi_harmonic_expansion_at_300_K_1e-6_per_K": 8.3, "mean_gruneisen_parameter_at_300_K": 1.45, "mean_frequency_by_third_of_the_modes_cm-1": {"lowest": 100, "middle": 160, "highest": 297}, "gruneisen_parameter_by_third_of_the_modes": {"lowest": 1.5, "middle": 1.6, "highest": 1.3}, "part_of_mean_expansion_by_third_of_the_modes_1e-6_per_K": {"lowest": 2.8, "middle": 3.0, "highest": 2.1}, "thermal_pressure_at_300_K_MPa_per_K": 2.7, "zero_point_swelling_percent_of_volume": 0.3, "volume_at_300_K_Å3_per_atom": 20.68, "density_at_300_K_g_per_cm3": 7.34, "static_bulk_modulus_GPa": 116, "bulk_modulus_at_0_K_GPa": 114, "bulk_modulus_at_300_K_GPa": 112, "heat_capacity_at_constant_pressure_at_300_K_J_per_K_mol_atoms": 23.7, "specific_heat_at_300_K_J_per_g_K": 0.259, "electrons_part_of_heat_capacity_J_per_K_mol_atoms": 0.4, "calculated_wavevectors": [{"at": "M", "percent_of_zone": 50.0, "modes_as_cm-1_and_gruneisen_parameter": [[66, 1.3], [67, 1.4], [69, 1.5], [71, 1.2], [73, 1.0], [88, 1.3], [91, 1.0], [98, 1.3], [101, 0.8], [103, 1.4], [107, 1.9], [109, 1.1], [110, 2.6], [115, 1.4], [117, 1.7], [120, 1.4], [134, 1.5], [135, 0.9], [138, 2.2], [139, 2.3], [143, 1.7], [147, 1.8], [147, 1.4], [148, 1.7], [148, 1.6], [149, 1.8], [153, 1.6], [155, 1.4], [167, 1.8], [168, 1.8], [175, 1.41], [176, 1.75], [177, 1.49], [181, 1.55], [182, 1.3], [187, 1.59], [188, 1.42], [190, 1.46], [190, 1.46], [194, 1.46], [204, 1.59], [204, 1.59], [204, 1.56], [211, 1.7], [215, 1.75], [216, 1.73], [252, 1.53], [254, 1.55], [445, 1.09], [486, 0.74], [486, 0.74], [486, 0.69], [489, 0.78], [502, 0.02]]}, {"at": "L", "percent_of_zone": 50.0, "modes_as_cm-1_and_gruneisen_parameter": [[72, 1.3], [72, 1.3], [84, 1.4], [84, 1.4], [87, 1.6], [87, 1.6], [101, 1.8], [101, 1.8], [103, 1.2], [103, 1.2], [106, 1.6], [106, 1.6], [110, 1.3], [110, 1.3], [126, 1.8], [126, 1.8], [128, 1.5], [128, 1.5], [132, 1.8], [132, 1.8], [136, 1.7], [136, 1.7], [144, 1.5], [144, 1.5], [151, 2.0], [151, 2.0], [151, 2.0], [151, 2.0], [176, 1.35], [176, 1.35], [178, 1.49], [178, 1.49], [184, 1.59], [184, 1.59], [186, 1.68], [186, 1.68], [188, 1.49], [188, 1.49], [200, 1.55], [200, 1.55], [203, 1.53], [203, 1.53], [213, 1.66], [213, 1.66], [216, 1.59], [216, 1.59], [217, 1.62], [217, 1.62], [447, 0.2], [447, 0.2], [479, 0.72], [479, 0.72], [481, 0.71], [481, 0.71]]}]}, "ground_state": {"method": "r²SCAN", "program": "dft", "energy_above_hull_meV_per_atom": 0, "magnetic_order": "none"}, "notes_on_the_results": {"notes": ["The wavevectors were chosen by the learned potentials PET-OMAD and PET-MAD, which give 6.5 and 9.1 × 10⁻⁶/K for the mean coefficient at 300 K, on structures that the potentials relaxed and DFT didn't. In our tests such a set typically missed a denser one's mean coefficient by 1%, and one time in ten by 4%, and an axis by three times as much.", "No mode at these wavevectors has a negative Grüneisen parameter.", "In DFT the crystal has no imaginary mode at the wavevectors that were calculated for these numbers, near the volume that zero-point motion gives it. The electrons are smeared by 0.25 eV, which can hide an instability that comes from states near the Fermi level. The crystal is stable throughout the zone in the learned potentials PET-OMAD, PET-MAD and PET-OMat, on structures that the potentials relaxed and DFT didn't.", "A separate calculation of its harmonic spectrum, by frozen waves, found no imaginary mode at its own wavevectors."]}, "run_times": {"this_property": ["The learned potential PET-OMAD, relaxation, and quasi-harmonic phonons in supercells (18-atom unit cell): 3.2 min on 4 vCPUs (AMD EPYC).", "The learned potential PET-MAD, relaxation, and quasi-harmonic phonons in supercells (18-atom unit cell): 4.0 min on 4 vCPUs (AMD EPYC).", "The learned potential PET-OMat, relaxation, and quasi-harmonic phonons in supercells (18-atom unit cell): 3.0 min on 4 vCPUs (AMD EPYC).", "r²SCAN single point, 14 runs (18 atoms, 175 k-points): 25 to 39 s each on 4 vCPUs (AMD EPYC), summing to 8.0 min.", "r²SCAN single point, 72 runs (36 atoms): from 35 s to 84 s (both of those: 40 k-points) on 16 vCPUs (AMD EPYC), summing to 57 min.", "Together these used 16 vCPU-hours."]}}